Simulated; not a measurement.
{"formula": "Mg2OSe", "space_group": "Pmmn", "property": "point defect", "of": {"defect": "Cl on O's site"}, "method": {"name": "r²SCAN supercell at one k-point, searched from several starting structures in PBEsol, corrected for its size, and set against HSE06's band edges", "program": "VASP 6.6.1, with our DFT code for the band edges and the permittivity, and pydefect 0.10.1 for the correction"}, "notes": ["Charges from +1 to −1 were calculated, in a supercell of 64 atoms whose images lie 10.9 Å apart. There, at one mean-value k-point, away from Γ, VASP relaxed eleven defect structures with PBEsol, and then, with r²SCAN, the best at each charge that the defect held. A relaxation stops, often at its first step in the second functional, once it is predicted to gain under 4 meV more in the first or 8 meV in the second, and that gain is counted. One that runs out of steps may have up to 50 meV left. The size correction (after Kumagai and Oba) uses a static permittivity of 12.6 to 15.2 by axis.", "Aligned by the mean electrostatic potential, HSE06's valence-band top lies 0.36 eV below r²SCAN's, and its conduction-band bottom 0.12 eV below r²SCAN's, whose gap is 3.33 eV with the supercell's settings. Unless it is said below, a deep level stays put while those edges move, so its depth changes by that edge's shift.", "The remaining notes are on the crystal's structure and ground state.", "The gap in r²SCAN is typically 20 to 30% too narrow, by our tests."], "caution": "Some of these results are doubtful; see the notes after them.", "structure": {"origin_choice": 2, "cell": {"a": 3.684, "b": 4.047, "c": 8.092}, "sites": [["Mg", "2a", 0.25, 0.25, 0.1697], ["Mg", "2b", 0.25, 0.75, 0.4538], ["O", "2a", 0.25, 0.25, 0.4237], ["Se", "2a", 0.25, 0.25, 0.8339]], "relaxed_in": "r²SCAN", "starting_structure": "a calculated one from the Alexandria database"}, "values": {"host_band_gap_eV": 3.57, "stable_charges": [1, 0], "transition_levels": [{"charges": "+1/0", "above_valence_band_eV": 3.55, "below_conduction_band_eV": 0.02, "kind": "shallow donor"}], "formation_energy_with_fermi_level_at_valence_band_top_eV": {"+1": -0.66, "0": 2.89}, "formation_energy_with_fermi_level_in_mid_gap_eV": 1.12, "growth_for_these_energies": {"favours_the_defect": "most", "chemical_potentials_from_elements_at_0_K_eV": {"Cl": -3.25, "O": -5.95}, "in_equilibrium_with": ["the phases into which the crystal would decompose, in its place", "elemental Mg", "solid MgO from the Materials Project", "solid MgCl₂ from the Materials Project"]}}, "ground_state": {"method": "r²SCAN", "program": "our DFT code", "energy_above_hull_meV_per_atom": 71, "magnetic_order": "none"}, "notes_on_the_results": {"notes": ["The level (+1/0) is shallow: no deeper state of its electron was found by a search that began in PBEsol, and a hydrogen-like model with a calculated band mass of 0.26 free-electron masses binds it by roughly 0.018 eV.", "At a charge of +1, it has 5 Mg at 2.36 to 2.53 Å, where O had 5 Mg at 2.04 to 2.09 Å.", "These energies put the crystal 71 meV per atom above its competing phases of other formulas, so it is taken as level with them, which narrows the chemical potentials' range or fixes them.", "At a charge of −1 the extra electrons spread widely from each of the search's usual starting structures that settled in PBEsol, whose conduction band lies too low. So four distorted starting structures were relaxed again at a k-point where that band lies 0.50 eV higher. The lowest structure that kept those electrons localised was relaxed in r²SCAN at the usual k-point, and kept them there too.", "With the Fermi level at the valence-band top, the formation energy is 7.95 eV at a charge of −1. By these runs that charge is never stable, and in a larger cell the defect may not keep it.", "Cl₂ and O₂ are taken as no richer than at 1000 K and 1 bar, and all else is at 0 K. With the Fermi level less than 0.66 eV above the valence-band top its energy is below zero, so it would form until it had pushed the Fermi level back. No growth is in equilibrium with so unstable a crystal. Its own atoms' chemical potentials are on average 0.07 eV higher than those that are used, and one element's may be many times that, which would shift the formation energies, but not the levels.", "Only the nearest neighbours are listed, so longer bonds may be left out. HSE06 often makes so wide a gap too narrow, by a few tenths of an eV or, in the widest, by over 2 eV, so levels may lie further from one edge or both than is given, and one just inside the true gap may be missed. The edges' error also passes into the formation energies of charged states, and of those with a shallow or localised carrier."], "on_the_method": {"known_error": "Twenty donors' levels were 0.15 eV from measured ones on average, but the seven deeper than 0.1 eV were 0.4 off and the worst 1.4; formation energies were 0.5 eV off for Schottky and Frenkel pairs, nearly all in halides, and a like calculation of neutral oxygen vacancies was 0.8 eV off."}}, "run_times": {"this_property": ["Our DFT code, r²SCAN single point (8 atoms, 72 k-points): 5 s on 4 vCPUs (Intel Xeon 6975P-C).", "Our DFT code, HSE06 single point with band energies (8 atoms, 75 k-points, bands at 3 k-points): 28 s on 16 vCPUs (Intel Xeon).", "Our DFT code, r²SCAN single point with band energies (8 atoms, 160 k-points, bands at 4 k-points): 5 s on 4 vCPUs (AMD EPYC 9R45).", "Our DFT code, r²SCAN DFPT Γ-point phonons, permittivity and Born charges with their ground state (8 atoms, 72 k-points, 500-point k-mesh for the density and further k-points of its own for the field's response): 26 s on 16 vCPUs (AMD EPYC).", "pydefect, finite-size charge corrections, 11 runs: 2 to 3 s each on 4 vCPUs (AMD EPYC), summing to 28 s.", "Its runs, timed or not, include those on the perfect crystal, and any on an element, but not those behind its hull of competing phases."]}}